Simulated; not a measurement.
{"formula": "Na4Rh3VS8", "space_group": "R-3m", "property": "Bader charges", "method": {"name": "r²SCAN, with Bader's analysis of the density", "program": "our DFT code", "known_error": "In our tests on over 100 crystals, our DFT code's and VASP's mean charges of an element differed by 0.01 e in the median, and by about 0.3 e at most, in perchlorates, where our DFT code's match a calculation with all the electrons."}, "notes": ["Sites are numbered by element in the order of the structure's list, and are given only where an element's atoms differ by 0.05 e or more.", "A Bader charge is not an oxidation state: in a salt it's usually smaller, and in an alloy it also counts how the atoms share the space.", "Our own script averages the atoms' charges, and gives any maximum of the density on a bond between two like atoms of a non-metal or metalloid to those atoms.", "The remaining notes are on the crystal's structure and ground state.", "r²SCAN can choose the wrong magnetic order, or give one to a crystal that really has none."], "caution": "The crystal's structure or ground state is in some doubt; see the notes after the results.", "structure": {"cell": {"a": 7.204, "c": 18.997}, "sites": [["Na", "3a", 0, 0, 0], ["Na", "9e", 0.5, 0, 0], ["Rh", "9d", 0.5, 0, 0.5], ["V", "3b", 0, 0, 0.5], ["S", "6c", 0, 0, 0.2294], ["S", "18h", 0.1641, 0.8359, 0.1007]], "relaxed_in": "r²SCAN", "starting_structure": "a calculated one from the Alexandria database"}, "values": {"mean_charges_e": {"Na": 0.86, "Rh": 0.64, "V": 1.56, "S": -0.86}, "charges_of_unlike_sites_e": {"S1": -0.73, "S2": -0.91}, "mean_basin_volumes_Å3": {"Na": 9.0, "Rh": 14.3, "V": 9.8, "S": 24.5}}, "ground_state": {"method": "r²SCAN", "program": "our DFT code", "energy_above_hull_meV_per_atom": 21, "magnetic_order": "antiferromagnetic"}, "notes_on_the_results": {"notes": ["The remaining notes are on the crystal's structure and ground state.", "Without a U, the gap in r²SCAN of a compound with moments on an open d shell can be several times too narrow."]}, "run_times": {"this_property": ["Our DFT code, r²SCAN single point with Bader charges (32 atoms, 100 k-points, spin-polarised): 2.2 min on 16 vCPUs (Intel Xeon)."]}}